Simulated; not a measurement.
{"material": "P6/mmm NbB₂(0001) on Pm-3m ZrRh₃(111)", "family": "joints between two conductors", "design": {"substrate": "ZrRh3", "film": "NbB2", "fit": 1}, "method": "One abrupt interface between two stoichiometric slabs in vacuum, at 0 K, with the film strained to the substrate. Indices are on the axes of each space group's standard setting. Each crystal was relaxed beforehand in r²SCAN+rVV10 in VASP. The learned potential PET-MAD ranked its faces and endings, and with D3 chose the arrangement, and but for magnetic metals and some other magnets set the film's thinning and inner displacements and each slab's far face, which DFT holds as they are. r²SCAN+rVV10 in our DFT code (PAW, 480 eV, dipole correction) relaxed up to 6 Å on each side of the interface, and the same atoms of each slab alone, for up to three pairs of endings. The values are those of the pair with the highest work of separation less the cost of its two cuts, which is the potential's less what the bare slabs gain in DFT.", "check_against_measurements": {"summary": "The works were compared with published values for 30 pairs. The 6 pairs of solid elements, whose values rest on estimated surface energies, were 0.27 J/m² off (root mean square), but the 24 of a metal on a carbide, nitride or boride, mostly measured as liquid drops and then raised by 28% (the median by which the solid metals' calculated surface energies exceed their liquids' measured surface tensions), were 1.3 J/m² too high on average, and their differences hardly beat predicting none (1.15 against 1.26 J/m²). The work functions of 41 faces, nearly all of elements, were 0.31 eV off, and 0.11 eV too low on average. Works between other compounds, and the distance, are unchecked. About a fifth of the library was added after this comparison: most of its magnets, ordered alloys and semimetals, every crystal of over 24 atoms, and those with Pr, Nd or a noble gas.", "properties": {"work of separation": {"bar": "missed, with an error in a change of 1.18 J/m², against a bar of 0.45 and 1.44 for predicting no change", "least_change_taken_as_resolved": "1.45 J/m²"}, "contact potential": {"bar": "missed, with an error in a change of 0.41 eV, against a bar of 0.30 and 0.82 for predicting no change", "least_change_taken_as_resolved": "0.45 eV"}}}, "warnings": ["Nothing tests how far the two crystals would react in time, or whether this interface could be grown. Other faces, endings or oxygen contents can give very different values."], "substrate": {"formula": "ZrRh3", "space_group": "Pm-3m", "lattice_lengths_A": [3.922, 3.922, 3.922], "face": "(111)", "cells_in_the_ending": 1, "outer_planes_before_relaxing": "ZrRh₃, ZrRh₃ at 2.3 Å", "on_the_relaxed_bare_face": "each element's outermost atom lies at a depth of 0.0 Å for Rh and 0.1 Å for Zr", "bare_work_function_eV": 4.52}, "film": {"formula": "NbB2", "space_group": "P6/mmm", "lattice_lengths_A": [3.098, 3.098, 3.32], "face": "(0001)", "cells_in_the_ending": 1, "outer_planes_before_relaxing": "B₂, Nb at 1.7 Å", "on_the_relaxed_bare_face": "each element's outermost atom lies at a depth of 0.0 Å for B and 1.6 Å for Nb", "note": "The lattice lengths are the unstrained crystal's, and the bare levels the strained film's.", "bare_work_function_eV": 6.35}, "fit": "3 cells of NbB₂(0001) on 1 of ZrRh₃(111), with [01-10] along [10-1], in 26.6 Å² and 60 atoms; the film is strained by +3.4% and +3.4% in the plane and −1.9% along its normal", "values": {"work_of_separation_J_per_m2": 5.28, "shortest_distance_across_A": 2.18, "contact_potential_eV": 1.83}, "standard_errors": {"work_of_separation_J_per_m2": 0.05, "contact_potential_eV": 0.9, "shortest_distance_across_A": 0.15}, "definitions": {"work_of_separation_J_per_m2": "The energy to part the interface into two relaxed slabs, with the film still strained.", "shortest_distance_across_A": "The shortest distance between an atom of the substrate and one of the film.", "contact_potential_eV": "The film's work function less the substrate's, on the bare faces that join.", "standard_errors": "Rough allowances for tied endings, a field in a slab, charge in r²SCAN's bands or a semimetal's gap on the k-mesh. They aren't statistical, and leave out the method's own error."}, "search": ["the learned potential PET-MAD, with D3's dispersion, relaxed 32 placings of 2 pairs of endings, and has a work of separation of 5.23 J/m² for this one", "ZrRh₃ ends, before relaxing and in one cell of its face, in ZrRh₃, ZrRh₃ at 2.3 Å", "NbB₂ ends, before relaxing and in one cell of its face, in B₂, Nb at 1.7 Å"], "other_endings": ["in the same DFT with NbB₂ ending in Nb, B₂ at 1.7 Å, which ranks 0.15 J/m² behind: contact potential +0.04 eV and work of separation 5.17 J/m², with a bare work function of 4.56 eV for NbB₂ and Nb–Rh nearest across (its joined cell's furthest atom, of Zr, moved 0.24 Å)", "another pair of endings ties with the first, in this ranking or in the potential's alone, so its values could have come first"], "bonding": "shortest distance across 2.18 Å (B–Rh, the film's atom first); contacts within 1.17 times their covalent radii and 0.7 Å of both atoms' shortest: B–Rh 22.5 per nm² at 2.18 Å, B–Zr 22.5 per nm² at 2.66 Å", "structure": {"cell_A": [[5.546, 0.0, 0.0], [-2.773, 4.803, 0.0], [0.0, 0.0, 38.4]], "symbols": "Zr Rh Rh Rh Zr Rh Rh Rh Zr Rh Rh Rh Zr Rh Rh Rh Zr Rh Rh Rh Zr Rh Rh Rh Nb B B Nb B B Nb B B Nb B B Nb B B Nb B B Nb B B Nb B B Nb B B Nb B B Nb B B Nb B B", "substrate_atoms": 24, "positions_from_the_learned_potential_A": [[2.78, 1.6, 7.01], [-1.38, 4.0, 6.98], [0.0, 1.61, 6.98], [1.38, 4.0, 6.98], [-0.0, 3.21, 9.19], [4.15, 0.8, 9.18], [2.77, 3.2, 9.18], [1.39, 0.81, 9.18], [2.77, 4.8, 11.44], [1.39, 2.4, 11.44], [0.0, 4.8, 11.44], [-1.39, 2.4, 11.44], [2.77, 1.6, 13.7], [-1.39, 4.0, 13.69], [0.0, 1.6, 13.69], [1.39, 4.01, 13.69], [-0.0, 3.2, 15.94], [4.17, 0.8, 15.96], [2.77, 3.21, 15.96], [1.38, 0.8, 15.96], [0.0, 0.0, 18.31], [1.41, 2.39, 18.2], [2.77, 0.03, 18.2], [4.13, 2.39, 18.2], [0.01, 0.01, 31.42], [1.86, 3.21, 29.96], [3.7, 0.01, 29.96], [0.01, 0.01, 28.28], [1.86, 3.21, 26.67], [3.71, 0.01, 26.67], [0.01, 0.01, 25.04], [1.86, 3.21, 23.42], [3.71, 0.01, 23.42], [0.01, 0.01, 21.76], [1.85, 3.2, 20.18], [0.92, 4.8, 20.18], [2.78, 1.61, 31.42], [1.86, 0.01, 29.96], [0.93, 1.61, 29.96], [2.78, 1.61, 28.28], [1.86, 0.01, 26.67], [0.93, 1.61, 26.67], [2.78, 1.61, 25.04], [1.84, 0.01, 23.42], [0.92, 1.6, 23.42], [2.78, 1.61, 21.83], [-0.91, 4.8, 20.18], [0.93, 1.62, 20.19], [0.01, 3.21, 31.42], [-0.92, 1.61, 29.96], [-1.84, 3.21, 29.96], [0.01, 3.21, 28.28], [-0.92, 1.61, 26.67], [-1.84, 3.21, 26.67], [0.01, 3.21, 25.04], [-0.91, 1.6, 23.42], [-1.85, 3.22, 23.42], [0.0, 3.21, 21.84], [-0.92, 1.62, 20.19], [-1.83, 3.2, 20.18]], "relaxed_positions_A": [[2.78, 1.6, 7.01], [-1.38, 4.0, 6.98], [0.0, 1.61, 6.98], [1.38, 4.0, 6.98], [-0.0, 3.21, 9.19], [4.15, 0.8, 9.18], [2.77, 3.2, 9.18], [1.39, 0.81, 9.18], [2.77, 4.8, 11.44], [1.39, 2.4, 11.44], [0.0, 4.8, 11.44], [-1.39, 2.4, 11.44], [2.78, 1.6, 13.7], [-1.39, 4.0, 13.69], [0.0, 1.6, 13.69], [1.39, 4.0, 13.69], [0.0, 3.2, 15.96], [4.17, 0.79, 15.97], [2.78, 3.2, 15.97], [1.39, 0.8, 15.97], [0.01, -0.0, 18.29], [1.42, 2.39, 18.21], [2.78, 0.03, 18.2], [4.14, 2.39, 18.2], [0.01, 0.0, 31.42], [1.85, 3.2, 29.96], [3.7, 0.0, 29.96], [0.01, 0.0, 28.28], [1.85, 3.2, 26.67], [3.7, 0.0, 26.67], [0.0, 0.0, 25.04], [1.86, 3.21, 23.42], [3.71, -0.0, 23.42], [0.01, 0.0, 21.77], [1.84, 3.19, 20.19], [0.91, 4.79, 20.19], [2.78, 1.6, 31.42], [1.85, 0.0, 29.96], [0.93, 1.6, 29.96], [2.78, 1.6, 28.28], [1.85, 0.0, 26.67], [0.93, 1.6, 26.67], [2.78, 1.6, 25.04], [1.85, 0.0, 23.42], [0.93, 1.59, 23.42], [2.78, 1.6, 21.85], [-0.9, 4.8, 20.19], [0.93, 1.62, 20.19], [0.01, 3.2, 31.42], [-0.92, 1.6, 29.96], [-1.85, 3.2, 29.96], [0.01, 3.2, 28.28], [-0.92, 1.6, 26.67], [-1.84, 3.2, 26.67], [0.0, 3.2, 25.04], [-0.92, 1.6, 23.42], [-1.85, 3.2, 23.42], [0.0, 3.2, 21.87], [-0.92, 1.62, 20.19], [-1.83, 3.19, 20.19]], "largest_force_eV_per_A": 0.067}, "run_times": ["structure search with the learned potential PET-MAD and D3 (60 atoms): 124 s on 16 vCPUs (AMD EPYC).", "r²SCAN+rVV10 relaxation of a slab in our DFT code, 5 runs (24 to 60 atoms): 55 to 121 s each on 16 vCPUs (AMD EPYC, Intel Xeon).", "r²SCAN+rVV10 single point of a slab in our DFT code, 5 runs (24 to 60 atoms): 39 to 147 s each on 16 vCPUs (AMD EPYC, Intel Xeon)."]}